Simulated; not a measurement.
{"formula": "Sb2Te3", "space_group": "C2/m", "property": "relaxed structure and formation energy", "method": {"name": "r²SCAN+rVV10", "program": "dft", "known_error": "On crystals of molecules or chains in our tests, it missed measured formation enthalpies by 0.07 eV per atom and volumes by 3% on average. Its competing phases and elements may have used any of our builds. Put on one zero, their energies agreed within 0.13 meV per atom in nine of ten, but about one magnetic run in fifty ended in another state."}, "notes": ["The values with spin–orbit coupling rest on a further run, with no atom moved. All the others leave it out.", "A label such as Sb1 counts that element's sites, in the structure's order.", "The formation energy is relative to rhombohedral Sb and trigonal Te.", "Without spin–orbit coupling, a narrow gap in r²SCAN+rVV10 of a compound of Sb, Te, Hg or Tl can be too wide as well as too narrow.", "With spin–orbit coupling a gap in r²SCAN+rVV10 is usually too narrow, so it needn't be nearer the real one than the gap without."], "caution": "Some of these results are doubtful; see the notes after them.", "structure": {"cell": {"a": 15.457, "b": 4.247, "c": 10.175, "beta": 95.4}, "sites": [["Sb", "4i", 0.0185, 0, 0.2855], ["Sb", "4i", 0.2352, 0, 0.6837], ["Te", "4i", 0.1698, 0, 0.1454], ["Te", "4i", 0.3638, 0, 0.5035], ["Te", "4i", 0.427, 0, 0.1381]], "relaxed_in": "r²SCAN+rVV10", "before_relaxation": {"source": "a calculated one from the Materials Project", "space_group": "C2/m", "cell": {"a": 15.782, "b": 4.259, "c": 10.512, "beta": 95.46}, "sites": [["Sb", "4i", 0.0209, 0, 0.2899], ["Sb", "4i", 0.2367, 0, 0.6789], ["Te", "4i", 0.1692, 0, 0.1551], ["Te", "4i", 0.361, 0, 0.5017], ["Te", "4i", 0.4313, 0, 0.148]]}}, "values": {"formation_energy_eV_per_atom": -0.093, "energy_above_hull_meV_per_atom": 41, "cohesive_energy_eV_per_atom": 2.71, "band_gap_eV": 0.33, "gap_is_direct": false, "least_direct_gap_eV": 0.41, "density_g_per_cm3": 6.26, "volume_Å3_per_atom": 33.25, "magnetic_order": "none", "formation_energy_with_spin_orbit_eV_per_atom": -0.086, "band_gap_with_spin_orbit_eV": 0.22, "least_direct_gap_with_spin_orbit_eV": 0.3, "dimensions_of_bonding": 1, "is_polar": false, "nearest_neighbours_Å": {"Sb–Te": 2.83}, "neighbours": {"Sb1": "5 Te (1 at 2.85, 2 at 2.89 and 2 at 3.42 Å) [2 more Te at 4.02 Å]", "Sb2": "5 Te (1 at 2.83, 2 at 3.03 and 2 at 3.15 Å) [SbTe₅ square pyramid]", "Te1": "3 Sb (1 at 2.85 and 2 at 3.03 Å)", "Te2": "5 Sb (1 at 2.83, 2 at 3.15 and 2 at 3.42 Å)", "Te3": "2 Sb at 2.89 Å (95° apart)"}, "shortest_distances_of_other_pairs_Å": {"Sb–Sb": 3.96}, "lowest_mixture_of_other_formulas": [{"formula": "Sb8Te9", "space_group": "R-3m", "share_of_atoms": 0.85, "formation_energy_eV_per_atom": -0.115}, {"formula": "Te", "share_of_atoms": 0.15}], "energy_above_that_mixture_meV_per_atom": 5}, "measured": ["Measured on Sb2Te3 (phase not stated): band gap 0.3 eV (approximate value, p-type).", "Measured on Sb2Te3 (phase not stated): band gap 0.3 eV (thermal gap, slowly crystallized samples; zero gap also reported).", "Measured on Sb2Te3 (R-3m): cohesive energy 2.53 eV per atom (heats of formation).", "Measured on Sb2Te3 (R-3m): density 6.44 g/cm³ (298 K).", "Measured on Sb2Te3 (R-3m): density 6.5 g/cm³ (300 K).", "Measured on Sb2Te3 (tetradymite, R-3m): density 6.44 g/cm³.", "Measured on Sb2Te3 (rhombohedral, R-3m): formation enthalpy -56.5 kJ/mol (298 K).", "Measured on Sb2Te3 (R-3m): volume 31.24 Å³/atom (diffraction).", "Measured on Sb2Te3 (R-3m): volume 31.97 Å³/atom (302 K, diffraction)."], "notes_on_the_results": {"notes": ["DFT reaches this structure both by itself and after a learned potential has taken the relaxation's first steps. No distortion of lower symmetry was looked for, except any that an order of spins or orbitals brings, so the crystal may be unstable against one.", "The hull is built from a list of measured and predicted phases of these elements, in the same method. Most of those were relaxed by a learned potential and then loosely by DFT, which in a few left the potential's cell as it was. Where a further search of such a phase's structure and magnetic order ended lower and lowers the hull, that result counts.", "With a gap as narrow as this crystal's, r²SCAN+rVV10 can put the wrong valley lowest, as it does in Ge.", "Through its 5 Te, Sb1 shares edges with 5 Sb, and corners with 2 Sb (Sb–Te–Sb 176°). Through its 5 Te, Sb2 shares edges with 7 Sb, and corners with 2 Sb (Sb–Te–Sb 176°).", "The strongest bonds, judged by their lengths, form chains, and the shortest contact between those is Te–Te at 3.77 Å.", "The crystal lies 41 meV per atom above another structure of this formula, a measured one (COD 9007590) in space group R-3m, whose strongest bonds, judged by their lengths, form layers. That structure has a formation energy of −0.134 eV per atom and 32.8 Å³ per atom, and is listed with 5 atoms in its primitive cell.", "No moments survive from a start with parallel spins.", "The band gap is indirect, from a point near k = (0.52, 0, −0.05) to a point near k = (0.05, 0, 0.2). At their nearest, the two edges' k-points lie 0.23 Å⁻¹ apart. The least direct gap lies at a point near k = (0.72, 0, −0.13). Here k is in the reciprocal axes of the conventional cell.", "Spin–orbit coupling changes the gap by at most a third, and on average narrows the direct gaps by under a third of the least one, so the bands are taken not to be inverted by it."]}, "run_times": {"relaxation_and_ground_state": ["r²SCAN+rVV10 single point, 3 runs (10 atoms): from 10 s (40 k-points) to 20 s (36 k-points, spin-polarised) on 4 vCPUs (AMD EPYC), summing to 47 s.", "r²SCAN+rVV10 relaxation, 5 runs (10 atoms): from 6 s (60 k-points, 2 steps) to 17 s (60 k-points, 12 steps) on 16 vCPUs (AMD EPYC), summing to 57 s.", "r²SCAN+rVV10 single point with band energies, 5 runs (10 atoms, 81 k-points): from 6 s (bands at 30 k-points) to 12 s (bands at 132 k-points) on 16 vCPUs (AMD EPYC), summing to 43 s.", "r²SCAN+rVV10 single point with band energies (10 atoms, 81 k-points, bands at 10 k-points): 9 s on 4 vCPUs (AMD EPYC).", "r²SCAN+rVV10+SOC single point with band energies, 2 runs (10 atoms, 40 k-points): 15 s (bands at 15 k-points) and 51 s (with a search for the band edges over many further k-points) on 16 vCPUs (AMD EPYC).", "Together these used 48 vCPU-minutes."]}}